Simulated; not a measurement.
{"formula": "Ti3MoC4", "space_group": "R-3m", "property": "electric field gradients and quadrupole couplings", "method": {"name": "r²SCAN", "program": "dft", "known_error": "In our tests on 74 crystals, 83 quadrupole couplings of various elements lay typically 10% from the measured ones, and within 25% four times in five, though small ones can be far off."}, "notes": ["The gradients are for atoms at rest. Vzz is the tensor's principal value of largest size. A coupling is the size of eQVzz/h, for the isotope's tabulated quadrupole moment Q (Stone, IAEA, INDC(NDS)-0833, 2021). A site's number counts its element's sites in the structure's order."], "caution": "Some of these results are doubtful; see the notes after them.", "values": {"sites": {"Ti1": {"Vzz_1e21_V_per_m2": 0.01}, "Ti2": {"Vzz_1e21_V_per_m2": 0.81, "asymmetry": 0.0, "Vzz_axis": "along c", "isotope": "49Ti", "quadrupole_coupling_size_MHz": 4.85, "highest_NQR_line_MHz": 1.04}, "Mo": {"Vzz_1e21_V_per_m2": -4.98, "asymmetry": 0.0, "isotope": "95Mo", "quadrupole_coupling_size_MHz": 2.65, "highest_NQR_line_MHz": 0.795}, "C1": {"Vzz_1e21_V_per_m2": -0.38, "asymmetry": 0.0}, "C2": {"Vzz_1e21_V_per_m2": 0.01}}}, "structure": {"cell": {"a": 3.056, "c": 30.126}, "sites": [["Ti", "3a", 0, 0, 0], ["Ti", "6c", 0, 0, 0.2504], ["Mo", "3b", 0, 0, 0.5], ["C", "6c", 0, 0, 0.1247], ["C", "6c", 0, 0, 0.375]], "relaxed_in": "r²SCAN", "starting_structure": "a calculated one, made by putting other elements into a structure from the Materials Project or the Crystallography Open Database and relaxing it with the learned potential PET-OMat"}, "ground_state": {"method": "r²SCAN", "program": "dft", "energy_above_hull_meV_per_atom": 62, "magnetic_order": "none"}, "notes_on_the_results": {"notes": ["At Ti1, a coarser mesh of k-points changes the gradient by 74%.", "At Mo, C1 and C2, a coarser mesh of k-points may change the gradient by up to a quarter, or by 0.04 × 10²¹ V/m² where it is small.", "At Ti1 the asymmetry comes out as 0.00, with Vzz along c, and 49Ti's coupling and highest NQR line as 0.044 and 0.009 MHz. Only Vzz is given as a value, and it shows only that the gradient is near zero, since in a metal so small a one may be mostly the k-mesh's noise.", "At C2 the asymmetry comes out as 0.00. Only Vzz is given as a value, and it shows only that the gradient is near zero, since in a metal so small a one may be mostly the k-mesh's noise.", "The remaining notes are on the crystal's structure and ground state.", "Another structure of this formula, one from Alexandria in space group I4/mmm, lies 20 meV per atom below the crystal."]}, "run_times": {"this_property": ["r²SCAN single point with electric field gradients, 2 runs (8 atoms): 5 s (2,646 k-points) and 8 s (5,292 k-points) on 16 vCPUs (AMD EPYC)."]}}